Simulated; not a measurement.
{"formula": "CrRh6Ir2", "space_group": "C2/m", "property": "magnetic ground state among collinear orders", "method": {"name": "r²SCAN", "program": "dft", "known_error": "On metals of V to Ni other than oxides and halides in our tests, it told rightly whether a magnet has a net moment or is an antiferromagnet in 82 of 96, made strong magnets' net moments 14% too large on average, and gave moments to 13 of 22 that have no magnetic order. Its competing phases and elements may have used any of our builds. Put on one zero, their energies agreed within 0.13 meV per atom in nine of ten, but about one magnetic run in fifty ended in another state."}, "notes": ["The moments are spins alone, and a site's is that within a sphere whose radius is about 0.4 of its atom's shortest bond.", "A label such as Rh1 counts that element's sites, in the structure's order.", "The values with spin–orbit coupling rest on a further run, with no atom moved and the spins started along c. All the others leave it out.", "r²SCAN puts the magnetic metals Cr, Fe and Co too low in energy beside many of their compounds, so one that has been made can seem unstable, most of all where that element is among its competing phases.", "Plain r²SCAN's moments in the antiferromagnetic metals that we tested were about right where the measured ones are large, but 1 to 2 μB too high where those are about 2 μB or less. Plain r²SCAN also gives moments, small or large, to many metals that have no magnetic order."], "caution": "Some of these results are doubtful; see the notes after them.", "structure": {"cell": {"a": 8.503, "b": 3.799, "c": 8.063, "beta": 108.46}, "sites": [["Cr", "2a", 0, 0, 0], ["Rh", "4i", 0.0007, 0, 0.6737], ["Rh", "4i", 0.3333, 0, 0.1076], ["Rh", "4i", 0.3345, 0, 0.4469], ["Ir", "4i", 0.3337, 0, 0.778]], "relaxed_in": "r²SCAN", "starting_structure": "a calculated one from the Alexandria database"}, "values": {"magnetic_order": "antiferromagnetic", "kind_of_order_is_decided_in_this_method": true, "net_moment_μB_per_formula_unit": 0.0, "site_moments_μB": {"Cr": [2.45, -2.45], "Rh1": [0.16, -0.16], "Rh2": [0.06, -0.06], "Rh3": [0.07, -0.07], "Ir": [0.17, -0.17]}, "with_spin_orbit": {"sizes_of_spin_moments_μB": {"Cr": 2.45, "Rh": 0.08, "Ir": 0.16}}, "without_it_on_the_same_k_points": {"sizes_of_spin_moments_μB": {"Cr": 2.45, "Rh": {"from": 0.05, "to": 0.15}, "Ir": 0.17}}, "list_of_orders": [{"order": "the ground state's order (spins opposed in none of the Cr–Cr pairs at 3.80 Å, all at 4.66 Å and none at 8.06 Å)", "energy_meV_per_magnetic_atom": -16.2}, {"order": "spins opposed in none of the Cr–Cr pairs at 3.80 Å, all at 4.66 Å and all at 8.06 Å", "energy_meV_per_magnetic_atom": -14.8}, {"order": "spins opposed in none of the Cr–Cr pairs at 3.80 Å, all at 4.66 Å and half at 8.06 Å", "energy_meV_per_magnetic_atom": -14.8}, {"order": "spins opposed in all of the Cr–Cr pairs at 3.80 Å, half at 4.66 Å and none at 8.06 Å", "energy_meV_per_magnetic_atom": -6.7}, {"order": "parallel spins", "energy_meV_per_magnetic_atom": 0}]}, "ground_state": {"method": "r²SCAN", "program": "dft", "energy_above_hull_meV_per_atom": 24}, "notes_on_the_results": {"notes": ["By their coarse meshes of k-points, the list's energies can be several meV off.", "Spins are parallel out to 3.80 Å, and opposed in all of the Cr–Cr pairs at 4.66 Å. The spins form alternating (100) layers, 4.0 Å apart.", "This is the lowest state found from ten collinear starts. The list's distances and energies, per Cr, are from rougher runs with fewer k-points, on the structure relaxed from parallel spins. With the two compared states relaxed and with the full k-points, this state lies 23 meV per Cr below parallel spins. The list leaves out further states, from −6.5 up."]}}